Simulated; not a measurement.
{"formula": "Zr2NiPdCu2Al2", "space_group": "P-4m2", "property": "plasma frequency and Fermi velocity", "method": {"name": "r²SCAN", "program": "Our DFT code and BoltzTraP2 26.3.1", "known_error": "In our tests on 28 metals, its plasma frequencies missed the measured ones by 13% in the median and were mostly too high, most of all in the magnets Fe and FeSn, at 1.7 and 2.6 times the measured."}, "notes": ["BoltzTraP2 interpolated the bands from 168 irreducible k-points. The sums over the Fermi surface are at 300 K, without spin–orbit coupling. The plasma frequency is Drude's, unscreened. All electrons are taken to have one mean free path λ, which isn't calculated. Correlations that make electrons heavier are left out."], "structure": {"cell": {"a": 4.39, "c": 6.283}, "sites": [["Zr", "2g", 0, 0.5, 0.237], ["Ni", "1a", 0, 0, 0], ["Pd", "1c", 0.5, 0.5, 0.5], ["Cu", "1b", 0.5, 0.5, 0], ["Cu", "1d", 0, 0, 0.5], ["Al", "2g", 0, 0.5, 0.754]], "relaxed_in": "r²SCAN", "starting_structure": "a calculated one from the Open Quantum Materials Database"}, "values": {"plasma_frequency_eV": 3.5, "rms_fermi_velocity_1e5_m_per_s": 4.39, "resistivity_times_mean_free_path_1e-16_ohm_m2": 18.4, "lowest_plasma_frequency_eV": 3.44, "highest_plasma_frequency_eV": 3.52, "resistivity_times_mean_free_path_along_best_axis_1e-16_ohm_m2": 18.1, "resistivity_times_mean_free_path_along_worst_axis_1e-16_ohm_m2": 19.1}, "ground_state": {"method": "r²SCAN", "program": "our DFT code", "energy_above_hull_meV_per_atom": 20, "magnetic_order": "none"}, "repeats": [{"of": "a sum over the Fermi surface", "report": ["Fermi surface at 300 K, on the structure that our DFT code relaxed, by BoltzTraP2 on VASP's bands in r²SCAN without spin–orbit coupling.", "The plasma frequency is 3.50 eV in the ab plane and 3.42 along c, with a root mean square of 3.47. The root-mean-square velocity is 4.37 × 10⁵ m/s. On its own k-mesh and at 300 K, this sum has 0.37 states per eV and atom at the Fermi level.", "With one mean free path for all electrons, the resistivity times that path is 18.3 × 10⁻¹⁶ Ω m² in the ab plane and 19.3 along c, with a harmonic mean of 18.6.", "Each run chooses its own uniform k-mesh, which here has 1,694 points, so part of any difference from another run may be the mesh's."], "run_times": {"this_calculation": ["BoltzTraP2, band interpolation and Boltzmann transport, 2 runs (8 atoms, 6 bands): 4 s (75 irreducible k-points) and 4 s (168 irreducible k-points) on 4 vCPUs (AMD EPYC)."]}}], "notes_on_the_results": {"notes": ["The plasma frequency is 3.52 eV in the ab plane and 3.44 along c, with a root mean square of 3.50. On their own k-mesh, these sums have 0.37 states per eV and atom at the Fermi level.", "The resistivity times λ is 18.1 × 10⁻¹⁶ Ω m² in the ab plane and 19.1 along c, with a harmonic mean of 18.4."]}, "run_times": {"this_property": ["Our DFT code, r²SCAN single point with band energies, 2 runs (8 atoms, 392 k-points): 15 s (bands at 75 k-points) and 25 s (bands at 168 k-points) on 4 vCPUs (AMD EPYC).", "Our DFT code, r²SCAN single point with band energies (8 atoms, 392 k-points, bands at 320 k-points): 13 s on 16 vCPUs (AMD EPYC).", "BoltzTraP2, band interpolation and Boltzmann transport, 2 runs (8 atoms, 6 bands): 5 s (75 irreducible k-points) and 5 s (168 irreducible k-points) on 4 vCPUs (AMD EPYC).", "Together these used 6.8 vCPU-minutes."]}}